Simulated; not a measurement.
{"formula": "Hf5ZrC4", "space_group": "C2/m", "property": "electric field gradients and quadrupole couplings", "method": {"name": "r²SCAN", "program": "dft", "known_error": "In our tests on 74 crystals, 83 quadrupole couplings of various elements lay typically 10% from the measured ones, and within 25% four times in five, though small ones can be far off."}, "notes": ["The gradients are for atoms at rest. Vzz is the tensor's principal value of largest size. A coupling is the size of eQVzz/h, for the isotope's tabulated quadrupole moment Q (Stone, IAEA, INDC(NDS)-0833, 2021). A site's number counts its element's sites in the structure's order.", "Spin–orbit coupling is left out, which can move the gradients at and beside Hf. In our tests it moved some heavy elements' by next to nothing, and Bi's in Bi₂Se₃ by over half."], "caution": "Some of these results are doubtful; see the notes after them.", "values": {"sites": {"Hf1": {"Vzz_1e21_V_per_m2": 41.9, "asymmetry": 0.05, "Vzz_axis": "at 90° to its shortest bond (to C)", "isotope": "177Hf", "quadrupole_coupling_size_MHz": 3418, "highest_NQR_line_MHz": 732}, "Hf2": {"Vzz_1e21_V_per_m2": -3.94, "asymmetry": 0.92, "Vzz_axis": "along b", "isotope": "177Hf", "quadrupole_coupling_size_MHz": 321, "highest_NQR_line_MHz": 62.6}, "Hf3": {"Vzz_1e21_V_per_m2": -22.3, "asymmetry": 0.01, "Vzz_axis": "towards a neighbouring C", "isotope": "177Hf", "quadrupole_coupling_size_MHz": 1818, "highest_NQR_line_MHz": 390}, "Zr": {"Vzz_1e21_V_per_m2": -2.26, "asymmetry": 0.55, "isotope": "91Zr", "quadrupole_coupling_size_MHz": 9.62, "highest_NQR_line_MHz": 2.74}, "C1": {"Vzz_1e21_V_per_m2": 0.62, "asymmetry": 0.3}, "C2": {"Vzz_1e21_V_per_m2": -0.24, "asymmetry": 0.2}}}, "structure": {"cell": {"a": 14.221, "b": 3.303, "c": 6.604, "beta": 104.31}, "sites": [["Hf", "2a", 0, 0, 0], ["Hf", "4i", 0.3349, 0, 0.1796], ["Hf", "4i", 0.3349, 0, 0.6496], ["Zr", "2c", 0, 0, 0.5], ["C", "4i", 0.1702, 0, 0.591], ["C", "4i", 0.4973, 0, 0.242]], "relaxed_in": "r²SCAN", "starting_structure": "a calculated one from the Alexandria database"}, "ground_state": {"method": "r²SCAN", "program": "dft", "energy_above_hull_meV_per_atom": 76, "magnetic_order": "none"}, "notes_on_the_results": {"notes": ["At Zr, C1 and C2, a coarser mesh of k-points may change the gradient by up to a quarter, or by 0.04 × 10²¹ V/m² where it is small.", "Where the asymmetry is near 1, Vzz's sign and axis say little."]}, "run_times": {"this_property": ["r²SCAN single point with electric field gradients, 2 runs (10 atoms): 24 s (1,280 k-points) and 60 s (3,000 k-points) on 16 vCPUs (AMD EPYC)."]}}